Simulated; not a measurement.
{"material": "amorphous SiO₂/largely crystalline HfO₂ with an oxide layer of 50% Ba and 50% Dy", "family": "dipole layers between amorphous silica and largely crystalline hafnia", "design": {"dopant": "Dy", "codopant": "Ba", "share": 50}, "added_cations_1e14_per_cm2": {"Ba": 3.63, "Dy": 3.63}, "method": "Learned potentials made this structure. NEP89 quenched the two films, and PET-MAD relaxed them, and then, with every mass set to 25 u, melted the middle of the stack at 5000 K, held it at 3200 K for 4.5 ps, cooled it to 1400 K in 9 ps and then to 100 K, and relaxed it. r²SCAN in our DFT code at 500 eV (PAW, Γ point, dipole correction) then relaxed it for up to 12 steps, towards 0.12 eV/Å. Atoms tagged 0 stayed where the potentials put them, and those tagged 2 moved as one body. The undoped stacks' and crystalline oxides' values were calculated beforehand in our DFT code, with the same PAW files. A threshold shift is the vacuum step of a blank, which is the same stack with a layer of HfO₂, less this stack's. The learned potential is poor for open 4f shells, so it melted Y in place of Dy, and only the DFT relaxation tells the two apart. There Dy is trivalent, with its 4f electrons held in the core, so their levels are left out of the gap.", "check_against_measurements": "This method missed its check: for six elements, differences between mean shifts were 0.32 V off, where 0.25 was allowed and predicting no change gives 0.44. That supports a large change's direction, and not its size. The other quantities are unchecked. No measured shift was compared for Ba. Measured with Dy alone, in other stacks: about −0.25 V from a 1 nm cap, of which an unknown share reached the interface (Van Elshocht et al., Journal of Vacuum Science and Technology B 27, 209, 2009).", "limits": "There is no silicon channel, gate metal or fixed charge, and the layer was put at the interface by hand. The potentials have no explicit long-range electrostatics. PET-MAD's energies favour large dipoles more than r²SCAN's do, so it probably exaggerates differences between layers. The slab's free faces can set its gap. The melt's height is fixed by an assumed volume for each oxide, which the added thickness mostly repeats.", "note": "This is one small glass. Its step scatters from glass to glass by 0.6 to 1.2 V, depending on the layer, so only the mean of many is a prediction. A state's shares are as our DFT code divides it among the atoms, and another division would give other shares.", "caution": "Some of these results are doubtful; see the notes after them.", "zero_of_the_shifts": "The blank only adds HfO₂ to HfO₂, which should shift nothing, yet its vacuum step lies 0.26 ± 0.05 V from that of the stack with no layer, for an unknown cause. So the zero of these shifts is unsure by about that much, and those from the blank were mostly more negative than the measured ones.", "threshold_shift_of_all_cells_V": {"mean": -0.98, "standard_error": 0.08, "cells": 128, "mean_from_the_stack_with_no_layer": -0.715}, "r2SCAN": {"vacuum_step_hafnia_less_silica_eV": -1.032, "slab_gap_eV": 3.903, "highest_filled_state_shares": {"Si": 0.04, "O": 0.94, "Hf": 0.0, "Dy": 0.0, "Ba": 0.02}, "lowest_empty_state_shares": {"Si": 0.0, "O": 0.4, "Hf": 0.6, "Dy": 0.0, "Ba": 0.0}, "threshold_shift_V": -0.99, "largest_force_left_eV_per_angstrom": 0.109, "dopants": {"Ba": {"effective_coordination_number": 4.96, "oxygen_bond_angstrom": 2.628, "share_of_its_oxygens_on_Si": 0.47, "share_of_its_oxygens_on_Hf": 0.58}, "Dy": {"effective_coordination_number": 4.94, "oxygen_bond_angstrom": 2.261, "share_of_its_oxygens_on_Si": 0.47, "share_of_its_oxygens_on_Hf": 0.63}}, "Si_O_Si_bridges": 42, "oxygens_on_one_Si": 12, "O_O_bonds": 0}, "structure_from_the_learned_potentials": {"cell_angstrom": [10.5, 10.5, 29.0], "elements": "Si O Si O Si O Si Si O O O Si O Si O O O Si O O O O Si O Si O O O O Si O O O O O O Si Si Si Si Si O O O O O Si O O O O O O O O O Si O O O Si Si O O O Si O Si O O Si Si O O Hf Hf O O Hf O Hf O O O O Hf Hf O Hf O Hf O O Hf O O O O O Hf O Hf O O O O Hf O O O O Hf O O Hf O O Hf Hf O O Hf O Hf Hf O Hf O O O Hf O O O Hf O O O O O O Hf Hf O Dy Dy O Dy Ba O Ba O Dy O O O Ba O O Ba O O", "tags": "010100001111110111111101100110010010111010000111100000100001010011010010121221122121122112221112211121211111221211112211122212121221221222121222111111111111111111", "positions_angstrom": [[3.743, 9.258, 7.15], [4.739, 9.854, 10.345], [0.996, 9.025, 6.308], [4.308, 1.962, 10.967], [5.669, 6.847, 7.316], [3.729, 0.395, 7.363], [1.188, 6.043, 5.989], [9.689, 3.949, 5.757], [0.219, 7.911, 11.675], [0.613, 10.205, 12.864], [9.419, 5.907, 12.622], [10.017, 9.921, 8.717], [4.219, 7.276, 10.652], [1.493, 4.23, 10.487], [6.398, 7.084, 8.741], [10.386, 7.814, 14.334], [4.592, 4.516, 10.203], [7.81, 6.282, 12.319], [0.037, 4.41, 9.805], [8.708, 8.841, 8.853], [7.376, 7.272, 13.499], [1.5, 3.858, 12.067], [3.985, 4.706, 6.11], [4.987, 10.072, 15.141], [2.329, 4.743, 13.186], [5.349, 4.508, 5.184], [6.988, 3.467, 7.018], [8.364, 3.697, 15.134], [4.143, 0.013, 12.783], [10.188, 5.199, 8.423], [9.614, 4.097, 7.385], [10.47, 10.173, 10.263], [8.946, 6.193, 8.708], [3.477, 3.138, 6.349], [2.24, 5.668, 10.365], [4.702, 2.614, 8.43], [4.97, 0.534, 11.462], [0.088, 6.959, 12.982], [3.986, 3.033, 9.81], [4.295, 1.884, 7.046], [5.755, 0.941, 15.622], [2.595, 9.152, 6.0], [4.532, 5.652, 7.36], [8.241, 4.316, 5.052], [0.747, 9.041, 7.919], [2.367, 3.143, 9.659], [3.777, 5.756, 10.916], [7.832, 7.184, 10.891], [1.43, 6.1, 13.459], [8.18, 1.117, 6.014], [0.695, 7.567, 5.642], [9.844, 1.242, 8.023], [0.072, 10.287, 5.82], [0.232, 5.026, 5.171], [2.326, 9.181, 10.962], [2.716, 5.594, 5.585], [6.854, 4.629, 5.867], [5.634, 1.477, 6.233], [7.288, 1.22, 8.425], [6.518, 0.827, 11.663], [9.772, 1.103, 6.372], [0.824, 9.427, 11.486], [5.046, 8.304, 6.813], [3.22, 8.6, 8.543], [7.05, 4.855, 12.305], [7.969, 7.383, 9.279], [6.85, 6.189, 6.376], [3.615, 8.715, 10.115], [0.929, 5.877, 7.6], [10.278, 2.436, 5.573], [3.569, 10.116, 14.258], [7.044, 1.832, 6.928], [6.721, 1.585, 14.524], [3.126, 3.277, 21.935], [5.478, 1.727, 18.394], [1.877, 6.769, 23.522], [5.981, 5.024, 23.945], [1.613, 3.194, 18.151], [3.136, 10.442, 19.837], [0.731, 5.02, 23.948], [1.878, 3.271, 23.522], [4.195, 0.152, 18.172], [8.376, 3.271, 21.936], [4.393, 1.626, 20.268], [6.972, 4.956, 19.812], [9.789, 8.519, 22.417], [7.128, 3.272, 23.522], [7.021, 1.378, 19.732], [2.966, 3.385, 19.829], [0.733, 8.52, 23.942], [4.54, 8.523, 22.417], [5.655, 10.273, 22.132], [4.276, 4.999, 20.347], [5.741, 4.985, 17.922], [0.627, 5.418, 16.551], [0.733, 1.522, 23.944], [8.375, 6.775, 21.935], [9.568, 1.546, 20.291], [4.71, 2.045, 16.147], [0.624, 10.235, 15.007], [3.174, 5.025, 23.894], [8.055, 6.717, 19.68], [0.403, 6.768, 22.132], [9.497, 4.942, 20.19], [3.95, 8.538, 20.181], [4.26, 3.375, 18.251], [8.204, 10.231, 19.874], [9.637, 8.571, 20.281], [0.406, 3.272, 22.131], [3.124, 10.271, 21.934], [1.697, 7.302, 18.488], [9.79, 5.02, 22.418], [1.415, 10.074, 18.899], [9.576, 6.746, 18.314], [0.414, 1.454, 18.682], [1.773, 5.072, 19.853], [8.425, 1.525, 23.893], [1.876, 10.27, 23.519], [0.154, 8.563, 18.453], [1.87, 1.644, 20.096], [0.584, 8.839, 16.486], [9.79, 1.522, 22.418], [5.982, 1.522, 23.947], [7.126, 6.772, 23.52], [8.138, 3.276, 19.735], [3.175, 8.522, 23.892], [3.177, 6.651, 19.732], [3.174, 1.524, 23.887], [7.114, 8.6, 19.605], [8.422, 5.023, 23.89], [4.54, 5.023, 22.418], [4.215, 6.362, 18.042], [8.425, 8.522, 23.894], [8.374, 10.273, 21.936], [0.316, 4.932, 18.457], [5.654, 3.272, 22.133], [3.125, 6.772, 21.935], [5.983, 8.525, 23.944], [9.386, 10.398, 18.247], [0.401, 10.271, 22.132], [6.671, 0.585, 16.939], [4.542, 1.522, 22.416], [7.128, 10.272, 23.523], [5.654, 6.774, 22.13], [8.638, 1.924, 16.243], [1.651, 7.094, 15.708], [5.897, 4.995, 15.957], [6.464, 3.822, 14.27], [7.618, 2.756, 10.141], [2.64, 4.028, 14.554], [7.963, 9.752, 13.037], [9.28, 0.3, 14.918], [2.556, 2.594, 16.161], [6.933, 3.183, 17.951], [9.565, 3.164, 18.214], [2.523, 0.759, 14.798], [5.489, 8.538, 17.472], [2.762, 8.754, 14.57], [7.036, 6.559, 17.889], [8.542, 6.173, 15.765], [3.715, 5.317, 12.496], [0.62, 1.328, 16.53]]}, "structure_after_r2SCAN": {"cell_angstrom": [10.5, 10.5, 29.0], "elements": "Si O Si O Si O Si Si O O O Si O Si O O O Si O O O O Si O Si O O O O Si O O O O O O Si Si Si Si Si O O O O O Si O O O O O O O O O Si O O O Si Si O O O Si O Si O O Si Si O O Hf Hf O O Hf O Hf O O O O Hf Hf O Hf O Hf O O Hf O O O O O Hf O Hf O O O O Hf O O O O Hf O O Hf O O Hf Hf O O Hf O Hf Hf O Hf O O O Hf O O O Hf O O O O O O Hf Hf O Dy Dy O Dy Ba O Ba O Dy O O O Ba O O Ba O O", "tags": "010100001111110111111101100110010010111010000111100000100001010011010010121221122121122112221112211121211111221211112211122212121221221222121222111111111111111111", "positions_angstrom": [[3.743, 9.258, 7.15], [4.791, 9.978, 10.174], [0.996, 9.025, 6.308], [4.521, 2.115, 10.95], [5.669, 6.847, 7.316], [3.729, 0.395, 7.363], [1.188, 6.043, 5.989], [9.689, 3.949, 5.757], [0.25, 8.117, 11.597], [0.747, 10.468, 12.714], [9.467, 6.112, 12.558], [10.015, 9.968, 8.671], [4.272, 7.399, 10.66], [1.539, 4.339, 10.505], [6.398, 7.084, 8.741], [10.408, 8.063, 14.225], [4.651, 4.636, 10.122], [7.858, 6.492, 12.234], [0.084, 4.441, 9.803], [8.717, 8.885, 8.737], [7.415, 7.53, 13.367], [1.49, 4.071, 12.103], [3.985, 4.706, 6.11], [5.127, 10.555, 14.974], [2.355, 5.005, 13.158], [5.349, 4.508, 5.184], [6.988, 3.467, 7.018], [8.276, 4.171, 14.975], [4.265, 0.128, 12.604], [10.188, 5.199, 8.423], [9.614, 4.097, 7.385], [10.48, 10.282, 10.191], [8.946, 6.193, 8.708], [3.477, 3.138, 6.349], [2.303, 5.76, 10.311], [4.702, 2.614, 8.43], [5.118, 0.616, 11.307], [0.132, 7.176, 12.912], [4.054, 3.135, 9.805], [4.295, 1.884, 7.046], [5.93, 1.43, 15.329], [2.595, 9.152, 6.0], [4.532, 5.652, 7.36], [8.241, 4.316, 5.052], [0.747, 9.041, 7.919], [2.428, 3.204, 9.753], [3.844, 5.866, 10.865], [7.902, 7.377, 10.816], [1.544, 6.421, 13.325], [8.18, 1.117, 6.014], [0.695, 7.567, 5.642], [9.844, 1.242, 8.023], [0.072, 10.287, 5.82], [0.232, 5.026, 5.171], [2.398, 9.342, 10.9], [2.716, 5.594, 5.585], [6.854, 4.629, 5.867], [5.634, 1.477, 6.233], [7.288, 1.22, 8.425], [6.676, 0.828, 11.469], [9.772, 1.103, 6.372], [0.897, 9.602, 11.389], [5.046, 8.304, 6.813], [3.22, 8.6, 8.543], [7.048, 5.102, 12.184], [7.991, 7.442, 9.21], [6.85, 6.189, 6.376], [3.672, 8.816, 10.081], [0.929, 5.877, 7.6], [10.278, 2.436, 5.573], [3.71, 10.464, 14.109], [7.044, 1.832, 6.928], [6.955, 1.945, 14.234], [3.14, 3.923, 21.602], [5.527, 2.358, 18.093], [1.891, 7.415, 23.189], [5.994, 5.67, 23.613], [1.58, 3.772, 17.905], [3.119, 11.088, 19.5], [0.744, 5.666, 23.615], [1.891, 3.917, 23.189], [3.994, 0.984, 17.72], [8.389, 3.917, 21.603], [4.416, 2.252, 19.933], [6.982, 5.613, 19.576], [9.803, 9.165, 22.085], [7.141, 3.918, 23.189], [7.024, 2.009, 19.459], [2.964, 3.992, 19.504], [0.746, 9.166, 23.609], [4.553, 9.169, 22.084], [5.668, 10.919, 21.799], [4.304, 5.634, 19.945], [5.653, 5.632, 17.701], [0.553, 5.937, 16.313], [0.746, 2.168, 23.612], [8.388, 7.42, 21.602], [9.568, 2.161, 19.984], [4.972, 2.683, 15.671], [0.769, 10.778, 14.806], [3.187, 5.671, 23.561], [8.017, 7.374, 19.395], [0.417, 7.414, 21.799], [9.501, 5.558, 19.889], [3.934, 9.183, 19.78], [4.189, 3.92, 17.853], [8.198, 10.864, 19.556], [9.607, 9.217, 19.965], [0.419, 3.918, 21.798], [3.137, 10.917, 21.601], [1.634, 7.883, 18.167], [9.804, 5.666, 22.086], [1.371, 10.646, 18.684], [9.521, 7.37, 18.031], [0.409, 2.049, 18.418], [1.777, 5.677, 19.565], [8.438, 2.171, 23.56], [1.89, 10.916, 23.186], [0.103, 9.172, 18.138], [1.873, 2.25, 19.824], [0.636, 9.39, 16.214], [9.804, 2.168, 22.085], [5.995, 2.168, 23.614], [7.139, 7.418, 23.188], [8.121, 3.919, 19.447], [3.188, 9.168, 23.559], [3.122, 7.27, 19.402], [3.188, 2.169, 23.554], [7.073, 9.264, 19.327], [8.435, 5.669, 23.557], [4.553, 5.669, 22.086], [4.066, 6.976, 17.656], [8.439, 9.168, 23.561], [8.388, 10.919, 21.603], [0.29, 5.489, 18.19], [5.667, 3.918, 21.8], [3.138, 7.418, 21.602], [5.996, 9.17, 23.612], [9.378, 11.018, 17.91], [0.415, 10.917, 21.799], [6.732, 1.151, 16.74], [4.556, 2.168, 22.083], [7.142, 10.918, 23.19], [5.667, 7.42, 21.798], [8.75, 2.372, 15.925], [1.732, 7.563, 15.633], [5.84, 5.562, 15.762], [6.349, 4.222, 14.174], [7.607, 2.868, 10.115], [2.63, 4.376, 14.567], [8.218, 9.932, 12.844], [9.428, 0.788, 14.618], [2.77, 2.927, 16.099], [6.854, 3.866, 17.758], [9.531, 3.738, 17.913], [2.712, 1.18, 14.565], [5.376, 9.164, 17.265], [2.938, 9.125, 14.531], [6.919, 7.218, 17.659], [8.498, 6.607, 15.597], [3.786, 5.41, 12.438], [0.724, 1.844, 16.28]]}, "notes_on_the_results": {"known_limit": "Where our DFT code holds a lanthanide's 4f shell in the core, it uses pslibrary's PAW files with an added f projector. That projector was set by agreement with VASP, so a repeat in VASP isn't wholly independent. "}, "run_times": ["melt and quench of 2 cells with the learned potential PET-MAD, 64 runs (162 atoms): 2,044 to 5,319 s each on 4 vCPUs (AMD EPYC, Intel Xeon).", "r²SCAN relaxation in our DFT code, 128 runs (162 atoms): 120 to 1,355 s each on 16 vCPUs (AMD EPYC, Intel Xeon).", "HSE06 single point in our DFT code, 4 runs (162 atoms): 487 to 841 s each on 16 vCPUs (AMD EPYC)."]}